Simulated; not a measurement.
{"formula": "Ag7Zn5Sn", "space_group": "Imm2", "property": "plasma frequency and Fermi velocity", "method": {"name": "r²SCAN", "program": "The DFT code and BoltzTraP2 26.3.1", "known_error": "In our tests on 28 metals, its plasma frequencies missed the measured ones by 13% in the median and were mostly too high, most of all in the magnets Fe and FeSn, at 1.7 and 2.6 times the measured."}, "notes": ["BoltzTraP2 interpolated the bands from 2823 irreducible k-points. The sums over the Fermi surface are at 300 K, without spin–orbit coupling. The plasma frequency is Drude's, unscreened. All electrons are taken to have one mean free path λ, which isn't calculated. Correlations that make electrons heavier are left out.", "The remaining notes are on the crystal's structure and ground state.", "r²SCAN puts grey tin, the reference for Sn, about 0.1 eV per atom too far below white tin, the metal (against the real difference in Mehl et al., arXiv:2010.07168). So a metal's formation energy can be about 0.1 eV too high for each Sn atom, as our fit to measured intermetallics also finds, with a wide scatter. That changes its energy above the hull only where elemental Sn is a competing phase."], "structure": {"cell": {"a": 5.193, "b": 9.085, "c": 9.335}, "sites": [["Ag", "2a", 0, 0, 0], ["Ag", "2a", 0, 0, 0.297], ["Ag", "2b", 0, 0.5, 0.3748], ["Ag", "4d", 0, 0.2976, 0.1443], ["Ag", "4d", 0, 0.3453, 0.6481], ["Zn", "2b", 0, 0.5, 0.9113], ["Zn", "8e", 0.2503, 0.2536, 0.8971], ["Sn", "2a", 0, 0, 0.6363]], "relaxed_in": "r²SCAN", "starting_structure": "a calculated one from the Alexandria database"}, "values": {"plasma_frequency_eV": 4.84, "rms_fermi_velocity_1e5_m_per_s": 7.7, "resistivity_times_mean_free_path_1e-16_ohm_m2": 17.2, "lowest_plasma_frequency_eV": 4.58, "highest_plasma_frequency_eV": 5.2, "resistivity_times_mean_free_path_along_best_axis_1e-16_ohm_m2": 15.2, "resistivity_times_mean_free_path_along_worst_axis_1e-16_ohm_m2": 19.2}, "ground_state": {"method": "r²SCAN", "program": "dft", "energy_above_hull_meV_per_atom": 46, "magnetic_order": "none"}, "notes_on_the_results": {"notes": ["The plasma frequency is 5.20 eV along b, 4.71 along c and 4.58 along a, with a root mean square of 4.84. On their own k-mesh, these sums have 0.26 states per eV and atom at the Fermi level.", "The resistivity times λ is 15.2 × 10⁻¹⁶ Ω m² along b, 17.6 along c and 19.2 along a, with a harmonic mean of 17.2."]}, "run_times": {"this_property": ["r²SCAN single point with band energies, 13 runs (13 atoms, 256 k-points): from 14 s (bands at 72 k-points) to 1.7 min (bands at 706 k-points) on 16 vCPUs, summing to 11 min.", "BoltzTraP2, band interpolation and Boltzmann transport, 5 runs (13 atoms, 6 bands): from 6 s (72 irreducible k-points) to 72 s (2,823 irreducible k-points) on 4 vCPUs (AMD EPYC), summing to 1.9 min.", "Together these used 2.9 vCPU-hours."]}}